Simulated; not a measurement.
{"material": "amorphous Sm₀.₇Ba₀.₃O₁.₃₅ on GaN", "family": "amorphous insulators on GaN and silicon carbide", "design": {"channel": "GaN", "host": "Sm", "guest": "Ba", "share": 0.3, "nitrogen": 0}, "what": "one periodic stack of amorphous Sm₀.₇Ba₀.₃O₁.₃₅ and GaN(0001), with two interfaces", "formula": "Ba12Ga120Sm28H18N120O63", "method": "Quenched from the melt with the learned potential PET-MAD, and partly relaxed in r²SCAN (our DFT code) with the channel's inner planes held. The barriers use this stack's line-up, HSE06 edges for the channel, and dielectric-dependent PBE0 edges for the vibrating glass. The channel is two mirrored halves, whose backs are capped with hydrogen and face each other across a gap.", "check_against_measurements": {"summary": "Barriers for holes were compared with 18 photoemission values from three groups, mostly of simple oxides on GaN. A change of insulator within one group's values was 0.63 eV off, against 1.03 eV for predicting no change, but among the metal oxides alone it was hardly better than predicting no change. Barriers for electrons failed the same check (1.6 eV off, no better than no change), and oxynitrides, the interface's own dipole and the other properties are unchecked.", "properties": {"barrier for holes": {"bar": "missed, with an error in a change of 0.63 eV, where 0.5 was allowed and predicting no change gives 1.03", "least_change_taken_as_resolved": "0.65 eV"}}, "failed": {"barrier for electrons": "an error in a change of 1.63 eV, against a bar of 0.50 and 1.60 for predicting no change"}}, "known_limit": "Against 12 measured cases on GaN and SiC, ten of this method's conduction edges were within about 0.8 eV, as often high as low. MgO's was about 3 eV too low, and that of an oxide of Al and Ti 1.5 eV too high. So a change in the barrier for electrons between insulators was no better than predicting none. Where our DFT code holds a lanthanide's 4f shell in the core, it uses pslibrary's PAW files with an added f projector. That projector was set by agreement with VASP, so a repeat in VASP isn't wholly independent.", "caveats": ["The learned potential treated Sm as Y. DFT has Sm with its 4f shell in the core, so the edges leave out any 4f levels.", "By our own rule, a cell is partly crystallised if its cations' strongest Bragg peak is over half a perfect crystal's. Glassy ones have 0.15 to 0.4 of it, and some lie between.", "The hybrid's gaps of these glasses can miss those of real films by about 2 eV either way. Silica's is 9.9 eV against a measured 8.9 (Afanas'ev and Stesmans, 2000), and MgO's barriers on GaN are 2.3 eV for holes and 0.1 for electrons, against a measured 1.2 and 2.8 (Supardan and colleagues, 2019)."], "quench_ps": 13.8, "partly_crystallised": false, "strongest_bragg_peak_of_the_cations": 0.408, "barriers_ev": {"electrons": 1.508, "holes": -0.054}, "r2scan_gap_at_one_k_point_ev": 1.413, "largest_force_left_ev_angstrom": 0.311, "structure_from_learned_potential": {"lattice_angstrom": [[9.567, 5.524, 0.0], [-9.567, 5.524, 0.0], [0.0, 0.0, 47.797]], "sites_fractional": [["Ga", 0.0028, 0.5055, 0.5868], ["Ga", 0.1748, 0.8352, 0.5919], ["Ga", 0.0085, 0.0031, 0.5898], ["Ga", 0.1633, 0.3297, 0.5873], ["Ga", 0.3355, 0.6673, 0.5883], ["Ga", 0.3382, 0.1699, 0.5882], ["Ga", 0.5019, 0.499, 0.5789], ["Ga", 0.6659, 0.8356, 0.5861], ["Ga", 0.505, 0.0018, 0.5886], ["Ga", 0.6771, 0.3349, 0.5875], ["Ga", 0.838, 0.6673, 0.5895], ["Ga", 0.8367, 0.1697, 0.5771], ["N", 0.1716, 0.6708, 0.5741], ["N", 0.3375, 0.003, 0.5751], ["N", 0.1712, 0.1679, 0.5739], ["N", 0.3327, 0.4975, 0.5738], ["N", 0.4998, 0.8341, 0.5733], ["N", 0.5072, 0.3338, 0.5735], ["N", 0.6704, 0.6683, 0.5739], ["N", 0.8395, 0.0015, 0.5739], ["N", 0.6677, 0.1659, 0.5721], ["N", 0.8356, 0.5038, 0.5733], ["N", 0.0048, 0.8345, 0.5759], ["N", 0.0032, 0.338, 0.5721], ["Ga", 0.1676, 0.6687, 0.5335], ["Ga", 0.3328, 0.9991, 0.5339], ["Ga", 0.1671, 0.1662, 0.5332], ["Ga", 0.3313, 0.5003, 0.5321], ["Ga", 0.4991, 0.8335, 0.5329], ["Ga", 0.5004, 0.3308, 0.532], ["Ga", 0.6697, 0.6685, 0.532], ["Ga", 0.8349, 0.9979, 0.5319], ["Ga", 0.6638, 0.166, 0.5314], ["Ga", 0.8337, 0.501, 0.5329], ["Ga", 0.0018, 0.8334, 0.5343], ["Ga", 0.0028, 0.3368, 0.5312], ["N", 0.0, 0.5, 0.5193], ["N", 0.1667, 0.8333, 0.5193], ["N", 0.0, 0.0, 0.5193], ["N", 0.1667, 0.3333, 0.5193], ["N", 0.3333, 0.6667, 0.5193], ["N", 0.3333, 0.1667, 0.5193], ["N", 0.5, 0.5, 0.5193], ["N", 0.6667, 0.8333, 0.5193], ["N", 0.5, 0.0, 0.5193], ["N", 0.6667, 0.3333, 0.5193], ["N", 0.8333, 0.6667, 0.5193], ["N", 0.8333, 0.1667, 0.5193], ["Ga", 0.0, 0.5, 0.4783], ["Ga", 0.1667, 0.8333, 0.4783], ["Ga", 0.0, 0.0, 0.4783], ["Ga", 0.1667, 0.3333, 0.4783], ["Ga", 0.3333, 0.6667, 0.4783], ["Ga", 0.3333, 0.1667, 0.4783], ["Ga", 0.5, 0.5, 0.4783], ["Ga", 0.6667, 0.8333, 0.4783], ["Ga", 0.5, 0.0, 0.4783], ["Ga", 0.6667, 0.3333, 0.4783], ["Ga", 0.8333, 0.6667, 0.4783], ["Ga", 0.8333, 0.1667, 0.4783], ["N", 0.1667, 0.6667, 0.4649], ["N", 0.3333, 1.0, 0.4649], ["N", 0.1667, 0.1667, 0.4649], ["N", 0.3333, 0.5, 0.4649], ["N", 0.5, 0.8333, 0.4649], ["N", 0.5, 0.3333, 0.4649], ["N", 0.6667, 0.6667, 0.4649], ["N", 0.8333, 1.0, 0.4649], ["N", 0.6667, 0.1667, 0.4649], ["N", 0.8333, 0.5, 0.4649], ["N", 0.0, 0.8333, 0.4649], ["N", 1.0, 0.3333, 0.4649], ["Ga", 0.1667, 0.6667, 0.424], ["Ga", 0.3333, 1.0, 0.424], ["Ga", 0.1667, 0.1667, 0.424], ["Ga", 0.3333, 0.5, 0.424], ["Ga", 0.5, 0.8333, 0.424], ["Ga", 0.5, 0.3333, 0.424], ["Ga", 0.6667, 0.6667, 0.424], ["Ga", 0.8333, 1.0, 0.424], ["Ga", 0.6667, 0.1667, 0.424], ["Ga", 0.8333, 0.5, 0.424], ["Ga", 0.0, 0.8333, 0.424], ["Ga", 1.0, 0.3333, 0.424], ["N", 0.0, 0.5, 0.4106], ["N", 0.1667, 0.8333, 0.4106], ["N", 0.0, 0.0, 0.4106], ["N", 0.1667, 0.3333, 0.4106], ["N", 0.3333, 0.6667, 0.4106], ["N", 0.3333, 0.1667, 0.4106], ["N", 0.5, 0.5, 0.4106], ["N", 0.6667, 0.8333, 0.4106], ["N", 0.5, 0.0, 0.4106], ["N", 0.6667, 0.3333, 0.4106], ["N", 0.8333, 0.6667, 0.4106], ["N", 0.8333, 0.1667, 0.4106], ["Ga", 0.0, 0.5, 0.3697], ["Ga", 0.1667, 0.8333, 0.3697], ["Ga", 0.0, 0.0, 0.3697], ["Ga", 0.1667, 0.3333, 0.3697], ["Ga", 0.3333, 0.6667, 0.3697], ["Ga", 0.3333, 0.1667, 0.3697], ["Ga", 0.5, 0.5, 0.3697], ["Ga", 0.6667, 0.8333, 0.3697], ["Ga", 0.5, 0.0, 0.3697], ["Ga", 0.6667, 0.3333, 0.3697], ["Ga", 0.8333, 0.6667, 0.3697], ["Ga", 0.8333, 0.1667, 0.3697], ["N", 0.1667, 0.6667, 0.3563], ["N", 0.3333, 1.0, 0.3563], ["N", 0.1667, 0.1667, 0.3563], ["N", 0.3333, 0.5, 0.3563], ["N", 0.5, 0.8333, 0.3563], ["N", 0.5, 0.3333, 0.3563], ["N", 0.6667, 0.6667, 0.3563], ["N", 0.8333, 1.0, 0.3563], ["N", 0.6667, 0.1667, 0.3563], ["N", 0.8333, 0.5, 0.3563], ["N", 0.0, 0.8333, 0.3563], ["N", 1.0, 0.3333, 0.3563], ["H", 0.3333, 1.0, 0.3349], ["H", 0.1667, 0.1667, 0.3349], ["H", 0.3333, 0.5, 0.3349], ["H", 0.5, 0.8333, 0.3349], ["H", 0.6667, 0.6667, 0.3349], ["H", 0.6667, 0.1667, 0.3349], ["H", 0.8333, 0.5, 0.3349], ["H", 0.0, 0.8333, 0.3349], ["H", 1.0, 0.3333, 0.3349], ["Ga", 0.0079, 0.504, 0.9969], ["Ga", 0.1691, 0.8362, 0.9978], ["Ga", 0.0025, 0.0023, 0.9973], ["Ga", 0.1691, 0.3357, 0.9998], ["Ga", 0.3372, 0.6682, 0.0087], ["Ga", 0.3336, 0.1689, 0.9978], ["Ga", 0.5104, 0.5046, 0.9988], ["Ga", 0.6695, 0.8355, 0.9979], ["Ga", 0.5012, 0.0038, 0.9996], ["Ga", 0.6696, 0.3351, 0.9978], ["Ga", 0.8372, 0.6683, 0.0074], ["Ga", 0.8361, 0.1717, 0.9998], ["N", 0.1698, 0.6704, 0.0133], ["N", 0.3333, 0.0022, 0.0126], ["N", 0.1679, 0.1673, 0.0128], ["N", 0.3403, 0.5016, 0.0136], ["N", 0.5045, 0.8368, 0.0136], ["N", 0.5024, 0.3344, 0.0124], ["N", 0.6713, 0.6723, 0.0138], ["N", 0.8356, 0.0017, 0.0122], ["N", 0.6689, 0.1698, 0.0134], ["N", 0.8383, 0.5009, 0.0127], ["N", 0.0037, 0.8371, 0.0131], ["N", 0.0033, 0.3382, 0.0131], ["Ga", 0.1643, 0.667, 0.0548], ["Ga", 0.3335, 0.0009, 0.0535], ["Ga", 0.1671, 0.1662, 0.0536], ["Ga", 0.3339, 0.4975, 0.0551], ["Ga", 0.5032, 0.8366, 0.0551], ["Ga", 0.5001, 0.3324, 0.0534], ["Ga", 0.6654, 0.6674, 0.055], ["Ga", 0.8344, 0.0006, 0.0534], ["Ga", 0.6673, 0.1674, 0.054], ["Ga", 0.8335, 0.4974, 0.0545], ["Ga", 0.0026, 0.8365, 0.0547], ["Ga", 0.0003, 0.3338, 0.0538], ["N", 0.0, 0.5, 0.0677], ["N", 0.1667, 0.8333, 0.0677], ["N", 0.0, 0.0, 0.0677], ["N", 0.1667, 0.3333, 0.0677], ["N", 0.3333, 0.6667, 0.0677], ["N", 0.3333, 0.1667, 0.0677], ["N", 0.5, 0.5, 0.0677], ["N", 0.6667, 0.8333, 0.0677], ["N", 0.5, 0.0, 0.0677], ["N", 0.6667, 0.3333, 0.0677], ["N", 0.8333, 0.6667, 0.0677], ["N", 0.8333, 0.1667, 0.0677], ["Ga", 0.0, 0.5, 0.1087], ["Ga", 0.1667, 0.8333, 0.1087], ["Ga", 0.0, 0.0, 0.1087], ["Ga", 0.1667, 0.3333, 0.1087], ["Ga", 0.3333, 0.6667, 0.1087], ["Ga", 0.3333, 0.1667, 0.1087], ["Ga", 0.5, 0.5, 0.1087], ["Ga", 0.6667, 0.8333, 0.1087], ["Ga", 0.5, 0.0, 0.1087], ["Ga", 0.6667, 0.3333, 0.1087], ["Ga", 0.8333, 0.6667, 0.1087], ["Ga", 0.8333, 0.1667, 0.1087], ["N", 0.1667, 0.6667, 0.1221], ["N", 0.3333, 1.0, 0.1221], ["N", 0.1667, 0.1667, 0.1221], ["N", 0.3333, 0.5, 0.1221], ["N", 0.5, 0.8333, 0.1221], ["N", 0.5, 0.3333, 0.1221], ["N", 0.6667, 0.6667, 0.1221], ["N", 0.8333, 1.0, 0.1221], ["N", 0.6667, 0.1667, 0.1221], ["N", 0.8333, 0.5, 0.1221], ["N", 0.0, 0.8333, 0.1221], ["N", 1.0, 0.3333, 0.1221], ["Ga", 0.1667, 0.6667, 0.163], ["Ga", 0.3333, 1.0, 0.163], ["Ga", 0.1667, 0.1667, 0.163], ["Ga", 0.3333, 0.5, 0.163], ["Ga", 0.5, 0.8333, 0.163], ["Ga", 0.5, 0.3333, 0.163], ["Ga", 0.6667, 0.6667, 0.163], ["Ga", 0.8333, 1.0, 0.163], ["Ga", 0.6667, 0.1667, 0.163], ["Ga", 0.8333, 0.5, 0.163], ["Ga", 0.0, 0.8333, 0.163], ["Ga", 1.0, 0.3333, 0.163], ["N", 0.0, 0.5, 0.1764], ["N", 0.1667, 0.8333, 0.1764], ["N", 0.0, 0.0, 0.1764], ["N", 0.1667, 0.3333, 0.1764], ["N", 0.3333, 0.6667, 0.1764], ["N", 0.3333, 0.1667, 0.1764], ["N", 0.5, 0.5, 0.1764], ["N", 0.6667, 0.8333, 0.1764], ["N", 0.5, 0.0, 0.1764], ["N", 0.6667, 0.3333, 0.1764], ["N", 0.8333, 0.6667, 0.1764], ["N", 0.8333, 0.1667, 0.1764], ["Ga", 0.0, 0.5, 0.2174], ["Ga", 0.1667, 0.8333, 0.2174], ["Ga", 0.0, 0.0, 0.2174], ["Ga", 0.1667, 0.3333, 0.2174], ["Ga", 0.3333, 0.6667, 0.2174], ["Ga", 0.3333, 0.1667, 0.2174], ["Ga", 0.5, 0.5, 0.2174], ["Ga", 0.6667, 0.8333, 0.2174], ["Ga", 0.5, 0.0, 0.2174], ["Ga", 0.6667, 0.3333, 0.2174], ["Ga", 0.8333, 0.6667, 0.2174], ["Ga", 0.8333, 0.1667, 0.2174], ["N", 0.1667, 0.6667, 0.2307], ["N", 0.3333, 1.0, 0.2307], ["N", 0.1667, 0.1667, 0.2307], ["N", 0.3333, 0.5, 0.2307], ["N", 0.5, 0.8333, 0.2307], ["N", 0.5, 0.3333, 0.2307], ["N", 0.6667, 0.6667, 0.2307], ["N", 0.8333, 1.0, 0.2307], ["N", 0.6667, 0.1667, 0.2307], ["N", 0.8333, 0.5, 0.2307], ["N", 0.0, 0.8333, 0.2307], ["N", 1.0, 0.3333, 0.2307], ["H", 0.3333, 1.0, 0.2521], ["H", 0.1667, 0.1667, 0.2521], ["H", 0.3333, 0.5, 0.2521], ["H", 0.5, 0.8333, 0.2521], ["H", 0.6667, 0.6667, 0.2521], ["H", 0.6667, 0.1667, 0.2521], ["H", 0.8333, 0.5, 0.2521], ["H", 0.0, 0.8333, 0.2521], ["H", 1.0, 0.3333, 0.2521], ["Sm", 0.0597, 0.6046, 0.7149], ["O", 0.0118, 0.0018, 0.9588], ["Sm", 0.6763, 0.0098, 0.9377], ["O", 0.2013, 0.6416, 0.8711], ["Ba", 0.9691, 0.8809, 0.848], ["O", 0.3854, 0.5607, 0.9078], ["O", 0.8251, 0.8518, 0.6722], ["O", 0.3552, 0.9747, 0.9135], ["O", 0.362, 0.2097, 0.6263], ["O", 0.3331, 0.1725, 0.9584], ["O", 0.4696, 0.5626, 0.7413], ["O", 0.1489, 0.8082, 0.7388], ["O", 0.6603, 0.5827, 0.8589], ["O", 0.2394, 0.3826, 0.6805], ["O", 0.4884, 0.8018, 0.8023], ["Sm", 0.3853, 0.8347, 0.6542], ["Ba", 0.6816, 0.4996, 0.7287], ["O", 0.1821, 0.3441, 0.9621], ["O", 0.4436, 0.0182, 0.6834], ["Sm", 0.2875, 0.9948, 0.7145], ["O", 0.9687, 0.4148, 0.6807], ["Sm", 0.5084, 0.1745, 0.9336], ["Sm", 0.2009, 0.2036, 0.653], ["O", 0.2403, 0.3458, 0.8477], ["O", 0.8075, 0.0895, 0.7001], ["Sm", 0.8632, 0.3964, 0.9305], ["O", 0.7803, 0.7633, 0.7416], ["O", 0.9971, 0.5023, 0.6242], ["O", 0.4179, 0.1285, 0.7456], ["Sm", 0.647, 0.3816, 0.8717], ["Sm", 0.6044, 0.7328, 0.7717], ["Sm", 0.3588, 0.5756, 0.7055], ["Sm", 0.1456, 0.4877, 0.6516], ["Ba", 0.6826, 0.6836, 0.9219], ["Ba", 0.9989, 0.8815, 0.7732], ["O", 0.165, 0.0378, 0.6829], ["O", 0.8384, 0.2042, 0.7903], ["O", 0.9843, 0.3533, 0.853], ["O", 0.1571, 0.8294, 0.9601], ["O", 0.4623, 0.2166, 0.8491], ["O", 0.8617, 0.5173, 0.8931], ["Sm", 0.3636, 0.3895, 0.9357], ["Sm", 0.7145, 0.9924, 0.8115], ["O", 0.6344, 0.9191, 0.7493], ["O", 0.7722, 0.4147, 0.8341], ["Sm", 0.6579, 0.6918, 0.6512], ["O", 0.1894, 0.2515, 0.9075], ["O", 0.6849, 0.4281, 0.7791], ["O", 0.9451, 0.6644, 0.6844], ["Sm", 0.8219, 0.1507, 0.8744], ["Sm", 0.7141, 0.569, 0.8141], ["Ba", 0.0187, 0.2739, 0.725], ["Sm", 0.8806, 0.4249, 0.788], ["O", 0.8247, 0.6609, 0.6282], ["O", 0.8244, 0.011, 0.9072], ["O", 0.0286, 0.5249, 0.9595], ["Sm", 0.291, 0.2071, 0.8725], ["O", 0.6825, 0.3384, 0.9597], ["Sm", 0.1735, 0.9863, 0.9317], ["O", 0.3349, 0.6531, 0.6262], ["O", 0.0235, 0.0201, 0.6281], ["O", 0.9123, 0.0744, 0.8374], ["Sm", 0.2919, 0.4861, 0.775], ["O", 0.2423, 0.67, 0.6831], ["O", 0.6955, 0.315, 0.6245], ["O", 0.1741, 0.2678, 0.7782], ["O", 0.203, 0.5354, 0.7372], ["O", 0.8399, 0.1779, 0.9609], ["O", 0.7692, 0.807, 0.8045], ["Sm", 0.0129, 0.1791, 0.9357], ["O", 0.527, 0.0172, 0.6266], ["O", 0.6659, 0.8399, 0.6237], ["O", 0.6258, 0.3909, 0.6754], ["Ba", 0.465, 0.6408, 0.8461], ["O", 0.1936, 0.8427, 0.6303], ["Sm", 0.8396, 0.4826, 0.656], ["Ba", 0.2466, 0.7835, 0.7892], ["O", 0.684, 0.1938, 0.9065], ["O", 0.6338, 0.009, 0.8505], ["Ba", 0.3791, 0.9525, 0.86], ["Ba", 0.2667, 0.7158, 0.9313], ["Sm", 0.1747, 0.4314, 0.8832], ["O", 0.6553, 0.831, 0.9597], ["O", 0.8957, 0.4375, 0.7417], ["Ba", 0.6553, 0.1483, 0.739], ["O", 0.9558, 0.659, 0.8114], ["O", 0.475, 0.3185, 0.9051], ["O", 0.1451, 0.9916, 0.8853], ["O", 0.4903, 0.5336, 0.8002], ["Ba", 0.8168, 0.0785, 0.6486], ["Sm", 0.7206, 0.8742, 0.7114], ["Sm", 0.0537, 0.2748, 0.8171], ["O", 0.5382, 0.7433, 0.6819], ["Ba", 0.398, 0.2296, 0.7948], ["O", 0.9854, 0.3238, 0.9084], ["Sm", 0.0172, 0.8474, 0.6575], ["Sm", 0.9841, 0.5479, 0.8531], ["O", 0.5417, 0.5259, 0.9615], ["Sm", 0.5182, 0.1938, 0.6522], ["O", 0.1198, 0.4956, 0.7995], ["O", 0.1273, 0.3129, 0.6247], ["O", 0.5054, 0.0031, 0.9617], ["O", 0.2039, 0.9676, 0.8139]]}, "structure_after_r2scan": {"lattice_angstrom": [[9.567, 5.524, 0.0], [-9.567, 5.524, 0.0], [0.0, 0.0, 47.797]], "sites_fractional": [["Ga", 0.0007, 0.5052, 0.5863], ["Ga", 0.1739, 0.8351, 0.5905], ["Ga", 0.0062, 0.0028, 0.5895], ["Ga", 0.1612, 0.3302, 0.5873], ["Ga", 0.3334, 0.6667, 0.5885], ["Ga", 0.3352, 0.1701, 0.5871], ["Ga", 0.4998, 0.4986, 0.5794], ["Ga", 0.6605, 0.8336, 0.5883], ["Ga", 0.5015, 0.0022, 0.5884], ["Ga", 0.6736, 0.3343, 0.5874], ["Ga", 0.8379, 0.6681, 0.5886], ["Ga", 0.8345, 0.1698, 0.5783], ["N", 0.1702, 0.6692, 0.5736], ["N", 0.3364, 0.0043, 0.5743], ["N", 0.1677, 0.168, 0.5735], ["N", 0.331, 0.4973, 0.5736], ["N", 0.4977, 0.8341, 0.5736], ["N", 0.5056, 0.3343, 0.573], ["N", 0.6683, 0.6693, 0.5743], ["N", 0.8348, 0.9996, 0.5748], ["N", 0.6661, 0.1661, 0.5721], ["N", 0.8332, 0.5029, 0.573], ["N", 0.004, 0.8356, 0.5752], ["N", 0.0008, 0.3374, 0.572], ["Ga", 0.1676, 0.6683, 0.5334], ["Ga", 0.333, 0.9995, 0.5337], ["Ga", 0.1666, 0.1663, 0.5331], ["Ga", 0.3311, 0.5002, 0.5323], ["Ga", 0.4991, 0.8336, 0.5333], ["Ga", 0.5005, 0.3313, 0.532], ["Ga", 0.6694, 0.6689, 0.5325], ["Ga", 0.834, 0.9976, 0.5327], ["Ga", 0.664, 0.166, 0.5317], ["Ga", 0.8334, 0.5007, 0.5328], ["Ga", 0.0018, 0.8338, 0.5341], ["Ga", 0.0021, 0.3362, 0.5315], ["N", 0.0, 0.5, 0.5193], ["N", 0.1667, 0.8333, 0.5193], ["N", 0.0, 0.0, 0.5193], ["N", 0.1667, 0.3333, 0.5193], ["N", 0.3333, 0.6667, 0.5193], ["N", 0.3333, 0.1667, 0.5193], ["N", 0.5, 0.5, 0.5193], ["N", 0.6667, 0.8333, 0.5193], ["N", 0.5, 0.0, 0.5193], ["N", 0.6667, 0.3333, 0.5193], ["N", 0.8333, 0.6667, 0.5193], ["N", 0.8333, 0.1667, 0.5193], ["Ga", 0.0, 0.5, 0.4783], ["Ga", 0.1667, 0.8333, 0.4783], ["Ga", 0.0, 0.0, 0.4783], ["Ga", 0.1667, 0.3333, 0.4783], ["Ga", 0.3333, 0.6667, 0.4783], ["Ga", 0.3333, 0.1667, 0.4783], ["Ga", 0.5, 0.5, 0.4783], ["Ga", 0.6667, 0.8333, 0.4783], ["Ga", 0.5, 0.0, 0.4783], ["Ga", 0.6667, 0.3333, 0.4783], ["Ga", 0.8333, 0.6667, 0.4783], ["Ga", 0.8333, 0.1667, 0.4783], ["N", 0.1667, 0.6667, 0.4649], ["N", 0.3333, 1.0, 0.4649], ["N", 0.1667, 0.1667, 0.4649], ["N", 0.3333, 0.5, 0.4649], ["N", 0.5, 0.8333, 0.4649], ["N", 0.5, 0.3333, 0.4649], ["N", 0.6667, 0.6667, 0.4649], ["N", 0.8333, 1.0, 0.4649], ["N", 0.6667, 0.1667, 0.4649], ["N", 0.8333, 0.5, 0.4649], ["N", 0.0, 0.8333, 0.4649], ["N", 1.0, 0.3333, 0.4649], ["Ga", 0.1667, 0.6667, 0.424], ["Ga", 0.3333, 1.0, 0.424], ["Ga", 0.1667, 0.1667, 0.424], ["Ga", 0.3333, 0.5, 0.424], ["Ga", 0.5, 0.8333, 0.424], ["Ga", 0.5, 0.3333, 0.424], ["Ga", 0.6667, 0.6667, 0.424], ["Ga", 0.8333, 1.0, 0.424], ["Ga", 0.6667, 0.1667, 0.424], ["Ga", 0.8333, 0.5, 0.424], ["Ga", 0.0, 0.8333, 0.424], ["Ga", 1.0, 0.3333, 0.424], ["N", 0.0, 0.5, 0.4106], ["N", 0.1667, 0.8333, 0.4106], ["N", 0.0, 0.0, 0.4106], ["N", 0.1667, 0.3333, 0.4106], ["N", 0.3333, 0.6667, 0.4106], ["N", 0.3333, 0.1667, 0.4106], ["N", 0.5, 0.5, 0.4106], ["N", 0.6667, 0.8333, 0.4106], ["N", 0.5, 0.0, 0.4106], ["N", 0.6667, 0.3333, 0.4106], ["N", 0.8333, 0.6667, 0.4106], ["N", 0.8333, 0.1667, 0.4106], ["Ga", 0.0, 0.5, 0.3697], ["Ga", 0.1667, 0.8333, 0.3697], ["Ga", 0.0, 0.0, 0.3697], ["Ga", 0.1667, 0.3333, 0.3697], ["Ga", 0.3333, 0.6667, 0.3697], ["Ga", 0.3333, 0.1667, 0.3697], ["Ga", 0.5, 0.5, 0.3697], ["Ga", 0.6667, 0.8333, 0.3697], ["Ga", 0.5, 0.0, 0.3697], ["Ga", 0.6667, 0.3333, 0.3697], ["Ga", 0.8333, 0.6667, 0.3697], ["Ga", 0.8333, 0.1667, 0.3697], ["N", 0.1667, 0.6667, 0.3563], ["N", 0.3333, 1.0, 0.3563], ["N", 0.1667, 0.1667, 0.3563], ["N", 0.3333, 0.5, 0.3563], ["N", 0.5, 0.8333, 0.3563], ["N", 0.5, 0.3333, 0.3563], ["N", 0.6667, 0.6667, 0.3563], ["N", 0.8333, 1.0, 0.3563], ["N", 0.6667, 0.1667, 0.3563], ["N", 0.8333, 0.5, 0.3563], ["N", 0.0, 0.8333, 0.3563], ["N", 1.0, 0.3333, 0.3563], ["H", 0.3333, 1.0, 0.3349], ["H", 0.1667, 0.1667, 0.3349], ["H", 0.3333, 0.5, 0.3349], ["H", 0.5, 0.8333, 0.3349], ["H", 0.6667, 0.6667, 0.3349], ["H", 0.6667, 0.1667, 0.3349], ["H", 0.8333, 0.5, 0.3349], ["H", 0.0, 0.8333, 0.3349], ["H", 1.0, 0.3333, 0.3349], ["Ga", 0.0041, 0.4994, 0.9985], ["Ga", 0.1686, 0.8309, 0.9989], ["Ga", 0.9988, 0.9954, 0.9979], ["Ga", 0.1597, 0.3271, 0.9988], ["Ga", 0.3347, 0.6651, 0.0082], ["Ga", 0.3292, 0.1636, 0.9995], ["Ga", 0.5042, 0.4979, 0.9985], ["Ga", 0.6643, 0.831, 0.9974], ["Ga", 0.4993, 0.0016, 0.0027], ["Ga", 0.6666, 0.3326, 0.9994], ["Ga", 0.8347, 0.6658, 0.0071], ["Ga", 0.8266, 0.1638, 0.9975], ["N", 0.1674, 0.6655, 0.0144], ["N", 0.3295, 0.9984, 0.0141], ["N", 0.1627, 0.1625, 0.0132], ["N", 0.3335, 0.4956, 0.0127], ["N", 0.5021, 0.8323, 0.0145], ["N", 0.4986, 0.3306, 0.0132], ["N", 0.667, 0.667, 0.0134], ["N", 0.8315, 0.9973, 0.0116], ["N", 0.6683, 0.169, 0.0144], ["N", 0.8359, 0.4992, 0.0134], ["N", 0.0022, 0.8325, 0.0136], ["N", 0.9954, 0.3295, 0.0128], ["Ga", 0.1647, 0.6666, 0.055], ["Ga", 0.3325, 0.0004, 0.0542], ["Ga", 0.1661, 0.1659, 0.0536], ["Ga", 0.3329, 0.4965, 0.0544], ["Ga", 0.5024, 0.8352, 0.0553], ["Ga", 0.4997, 0.3322, 0.0537], ["Ga", 0.665, 0.6671, 0.0546], ["Ga", 0.8335, 0.0005, 0.0528], ["Ga", 0.6684, 0.1679, 0.0543], ["Ga", 0.8335, 0.4977, 0.0546], ["Ga", 0.0022, 0.8358, 0.0546], ["Ga", 0.9988, 0.3319, 0.0534], ["N", 0.0, 0.5, 0.0677], ["N", 0.1667, 0.8333, 0.0677], ["N", 0.0, 0.0, 0.0677], ["N", 0.1667, 0.3333, 0.0677], ["N", 0.3333, 0.6667, 0.0677], ["N", 0.3333, 0.1667, 0.0677], ["N", 0.5, 0.5, 0.0677], ["N", 0.6667, 0.8333, 0.0677], ["N", 0.5, 0.0, 0.0677], ["N", 0.6667, 0.3333, 0.0677], ["N", 0.8333, 0.6667, 0.0677], ["N", 0.8333, 0.1667, 0.0677], ["Ga", 0.0, 0.5, 0.1087], ["Ga", 0.1667, 0.8333, 0.1087], ["Ga", 0.0, 0.0, 0.1087], ["Ga", 0.1667, 0.3333, 0.1087], ["Ga", 0.3333, 0.6667, 0.1087], ["Ga", 0.3333, 0.1667, 0.1087], ["Ga", 0.5, 0.5, 0.1087], ["Ga", 0.6667, 0.8333, 0.1087], ["Ga", 0.5, 0.0, 0.1087], ["Ga", 0.6667, 0.3333, 0.1087], ["Ga", 0.8333, 0.6667, 0.1087], ["Ga", 0.8333, 0.1667, 0.1087], ["N", 0.1667, 0.6667, 0.1221], ["N", 0.3333, 1.0, 0.1221], ["N", 0.1667, 0.1667, 0.1221], ["N", 0.3333, 0.5, 0.1221], ["N", 0.5, 0.8333, 0.1221], ["N", 0.5, 0.3333, 0.1221], ["N", 0.6667, 0.6667, 0.1221], ["N", 0.8333, 1.0, 0.1221], ["N", 0.6667, 0.1667, 0.1221], ["N", 0.8333, 0.5, 0.1221], ["N", 0.0, 0.8333, 0.1221], ["N", 1.0, 0.3333, 0.1221], ["Ga", 0.1667, 0.6667, 0.163], ["Ga", 0.3333, 1.0, 0.163], ["Ga", 0.1667, 0.1667, 0.163], ["Ga", 0.3333, 0.5, 0.163], ["Ga", 0.5, 0.8333, 0.163], ["Ga", 0.5, 0.3333, 0.163], ["Ga", 0.6667, 0.6667, 0.163], ["Ga", 0.8333, 1.0, 0.163], ["Ga", 0.6667, 0.1667, 0.163], ["Ga", 0.8333, 0.5, 0.163], ["Ga", 0.0, 0.8333, 0.163], ["Ga", 1.0, 0.3333, 0.163], ["N", 0.0, 0.5, 0.1764], ["N", 0.1667, 0.8333, 0.1764], ["N", 0.0, 0.0, 0.1764], ["N", 0.1667, 0.3333, 0.1764], ["N", 0.3333, 0.6667, 0.1764], ["N", 0.3333, 0.1667, 0.1764], ["N", 0.5, 0.5, 0.1764], ["N", 0.6667, 0.8333, 0.1764], ["N", 0.5, 0.0, 0.1764], ["N", 0.6667, 0.3333, 0.1764], ["N", 0.8333, 0.6667, 0.1764], ["N", 0.8333, 0.1667, 0.1764], ["Ga", 0.0, 0.5, 0.2174], ["Ga", 0.1667, 0.8333, 0.2174], ["Ga", 0.0, 0.0, 0.2174], ["Ga", 0.1667, 0.3333, 0.2174], ["Ga", 0.3333, 0.6667, 0.2174], ["Ga", 0.3333, 0.1667, 0.2174], ["Ga", 0.5, 0.5, 0.2174], ["Ga", 0.6667, 0.8333, 0.2174], ["Ga", 0.5, 0.0, 0.2174], ["Ga", 0.6667, 0.3333, 0.2174], ["Ga", 0.8333, 0.6667, 0.2174], ["Ga", 0.8333, 0.1667, 0.2174], ["N", 0.1667, 0.6667, 0.2307], ["N", 0.3333, 1.0, 0.2307], ["N", 0.1667, 0.1667, 0.2307], ["N", 0.3333, 0.5, 0.2307], ["N", 0.5, 0.8333, 0.2307], ["N", 0.5, 0.3333, 0.2307], ["N", 0.6667, 0.6667, 0.2307], ["N", 0.8333, 1.0, 0.2307], ["N", 0.6667, 0.1667, 0.2307], ["N", 0.8333, 0.5, 0.2307], ["N", 0.0, 0.8333, 0.2307], ["N", 1.0, 0.3333, 0.2307], ["H", 0.3333, 1.0, 0.2521], ["H", 0.1667, 0.1667, 0.2521], ["H", 0.3333, 0.5, 0.2521], ["H", 0.5, 0.8333, 0.2521], ["H", 0.6667, 0.6667, 0.2521], ["H", 0.6667, 0.1667, 0.2521], ["H", 0.8333, 0.5, 0.2521], ["H", 0.0, 0.8333, 0.2521], ["H", 1.0, 0.3333, 0.2521], ["Sm", 0.0509, 0.6065, 0.7175], ["O", 0.9989, 0.9726, 0.9597], ["Sm", 0.6194, 0.9638, 0.933], ["O", 0.2048, 0.6348, 0.8718], ["Ba", 0.9183, 0.8611, 0.856], ["O", 0.3783, 0.5493, 0.9074], ["O", 0.8306, 0.8499, 0.6716], ["O", 0.3945, 0.9427, 0.9154], ["O", 0.3575, 0.2159, 0.6244], ["O", 0.3211, 0.1596, 0.9607], ["O", 0.461, 0.5331, 0.7427], ["O", 0.1458, 0.8095, 0.7444], ["O", 0.6526, 0.584, 0.8645], ["O", 0.2225, 0.3766, 0.6829], ["O", 0.449, 0.7612, 0.7984], ["Sm", 0.4281, 0.8353, 0.6561], ["Ba", 0.6646, 0.4765, 0.7289], ["O", 0.1528, 0.315, 0.9612], ["O", 0.4805, 0.0279, 0.686], ["Sm", 0.2971, 0.9805, 0.7154], ["O", 0.9583, 0.4133, 0.6821], ["Sm", 0.5058, 0.1697, 0.9364], ["Sm", 0.1979, 0.2063, 0.6535], ["O", 0.2297, 0.3311, 0.8439], ["O", 0.828, 0.0874, 0.7008], ["Sm", 0.8586, 0.3878, 0.9314], ["O", 0.7867, 0.7423, 0.7442], ["O", 0.9907, 0.5034, 0.6235], ["O", 0.4301, 0.131, 0.7453], ["Sm", 0.6268, 0.3612, 0.8743], ["Sm", 0.6011, 0.7079, 0.7718], ["Sm", 0.3574, 0.5703, 0.7074], ["Sm", 0.1425, 0.4949, 0.6526], ["Ba", 0.6711, 0.6586, 0.9212], ["Ba", 0.9922, 0.885, 0.7802], ["O", 0.1958, 0.0406, 0.6811], ["O", 0.8215, 0.1927, 0.7895], ["O", 0.9745, 0.346, 0.852], ["O", 0.1619, 0.8141, 0.9615], ["O", 0.4573, 0.2072, 0.8465], ["O", 0.8597, 0.5247, 0.8962], ["Sm", 0.3402, 0.3644, 0.9343], ["Sm", 0.6894, 0.9733, 0.8081], ["O", 0.6601, 0.9217, 0.7543], ["O", 0.7638, 0.4047, 0.8362], ["Sm", 0.6577, 0.671, 0.6532], ["O", 0.1617, 0.2086, 0.9036], ["O", 0.6682, 0.4256, 0.7802], ["O", 0.9375, 0.6654, 0.6853], ["Sm", 0.7978, 0.1411, 0.872], ["Sm", 0.7005, 0.56, 0.8178], ["Ba", 0.0237, 0.2785, 0.7281], ["Sm", 0.8645, 0.4148, 0.7898], ["O", 0.8307, 0.6647, 0.6269], ["O", 0.796, 0.9821, 0.9038], ["O", 0.0276, 0.5143, 0.9614], ["Sm", 0.2513, 0.1538, 0.8626], ["O", 0.6798, 0.3421, 0.9616], ["Sm", 0.1689, 0.9683, 0.9327], ["O", 0.3364, 0.6485, 0.6261], ["O", 0.0182, 0.0201, 0.6277], ["O", 0.8868, 0.0583, 0.8368], ["Sm", 0.2869, 0.4934, 0.7793], ["O", 0.2484, 0.6866, 0.685], ["O", 0.685, 0.3113, 0.6244], ["O", 0.1612, 0.2632, 0.7753], ["O", 0.2049, 0.5457, 0.7396], ["O", 0.8078, 0.1523, 0.9588], ["O", 0.7526, 0.7946, 0.8084], ["Sm", 0.9785, 0.1381, 0.9334], ["O", 0.5231, 0.0211, 0.6261], ["O", 0.6452, 0.8293, 0.626], ["O", 0.6057, 0.4218, 0.6712], ["Ba", 0.463, 0.6488, 0.8485], ["O", 0.1946, 0.8418, 0.6279], ["Sm", 0.8318, 0.4807, 0.6561], ["Ba", 0.2241, 0.7699, 0.7924], ["O", 0.6726, 0.2035, 0.9035], ["O", 0.6004, 0.9701, 0.8498], ["Ba", 0.3599, 0.9269, 0.8633], ["Ba", 0.2414, 0.678, 0.9292], ["Sm", 0.165, 0.4074, 0.8811], ["O", 0.6361, 0.8121, 0.9597], ["O", 0.88, 0.424, 0.7421], ["Ba", 0.663, 0.1406, 0.7368], ["O", 0.9519, 0.667, 0.8151], ["O", 0.4427, 0.2794, 0.9051], ["O", 0.133, 0.9319, 0.8872], ["O", 0.4798, 0.5182, 0.8043], ["Ba", 0.8196, 0.0731, 0.6498], ["Sm", 0.7411, 0.8692, 0.7132], ["Sm", 0.0364, 0.255, 0.8151], ["O", 0.5467, 0.7455, 0.6845], ["Ba", 0.3946, 0.2355, 0.7925], ["O", 0.9711, 0.3048, 0.9072], ["Sm", 0.03, 0.8466, 0.656], ["Sm", 0.9804, 0.5525, 0.8553], ["O", 0.5238, 0.5051, 0.9611], ["Sm", 0.5046, 0.1907, 0.6529], ["O", 0.1016, 0.493, 0.8008], ["O", 0.122, 0.3162, 0.6244], ["O", 0.5034, 0.0027, 0.9658], ["O", 0.1733, 0.0015, 0.8236]]}, "definitions": "The barrier for holes is the channel's valence edge less the insulator's, and that for electrons is the insulator's conduction edge less the channel's. By our own rule, the glass's valence edge passes over one filled level for every 20 anions, which in oxides usually puts it 0.2 to 0.7 eV under the highest, and with nitrogen can put it further. Its conduction edge passes over up to as many empty levels that are spread over fewer than ten atoms.", "run_times": ["r²SCAN and HSE06 on the channel's crystal in our DFT code (4 atoms): 11 s on 16 vCPUs (Intel Xeon).", "melt, quench and vibrations of the glass with PET-MAD, 6 runs (94 atoms): 1,193 to 1,741 s each on 4 vCPUs (AMD EPYC, Intel Xeon).", "r²SCAN relaxation of the glass in our DFT code, 6 runs (94 atoms): 226 to 768 s each on 16 vCPUs (AMD EPYC, Intel Xeon).", "levels of the glass in our DFT code, once with HSE06 and twice with dielectric-dependent PBE0, 6 runs (94 atoms): 288 to 806 s each on 16 vCPUs (AMD EPYC, Intel Xeon).", "melt and quench of the insulator on the channel with PET-MAD, 10 runs (271 atoms): 1,012 to 1,721 s each on 16 vCPUs (AMD EPYC).", "r²SCAN relaxation of the stack in our DFT code, 10 runs (361 atoms): 541 to 1,032 s each on 16 vCPUs (AMD EPYC)."]}